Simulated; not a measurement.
{"formula": "YbYGe2O7", "space_group": "C2", "property": "orbital make-up of the electronic states", "method": {"name": "r²SCAN, with Löwdin's projections of the states", "program": "our DFT code", "known_error": "In our tests on 61 crystals, our DFT code and VASP agreed within 0.05 eV on a centre and 1 point on a share nine times in ten, but another choice of orbitals often changes a share by 10 to 60% of itself, and typically moves a centre by 0.1 eV, or by 0.3 for an early metal's d and 0.7 for a metal's p."}, "notes": ["Our DFT code projects the states on free atoms' orbitals, made orthogonal by Löwdin's method, and our own script averages over energy, so counts and shares are approximate.", "A shell's centre is the mean energy of the middle 80% of its filled states, over all its element's atoms, and its marks are the means around their 10% and 90% points. Its count includes its share of the bonds, so a formally empty shell has one too.", "What a shell has below the lowest energy that is counted, as in the 2s bands of N, O and F, is left out, so its count can be short.", "Energies are from the valence-band top, and states are counted down to −12 eV, or −17 for Ge 4s. A shell may have gaps between its marks, so its centre is a mean and needn't be a level. Weight in a distant band can pull a mark far out, and the centre too.", "The shares of the highest filled and the lowest empty state are means over any states that are degenerate with them. Those within 0.3 eV can differ, since a flatter band nearby can outweigh that state.", "The rest of the states lies in shells that aren't named, such as most elements' outer s, or in no orbital, as between the atoms. Most metals' empty p shells aren't projected on, so their neighbours' counts and shares take in part of that weight.", "The d shells of Yb and Y are wide enough to take in part of the neighbours' states, so their weight in the filled states can be too high.", "These states are calculated without spin–orbit coupling, which would split Yb 4f.", "The remaining notes are on the crystal's structure and ground state.", "r²SCAN binds trivalent Yb too weakly, by about 0.6 eV for each Yb atom beyond its usual error, and divalent YbCl₂ by 0.4, in our tests against measurement. It also puts Yb's filled 4f levels too high, which narrows the gap of a compound of divalent Yb or closes it.", "Beside the open 4f shell of trivalent Ce, Eu or Yb, the gap in r²SCAN usually opens at the 4f levels, and was 4 to 8 times too narrow in our tests on five oxides.", "With spin–orbit coupling a gap in r²SCAN is usually too narrow, so it needn't be nearer the real one than the gap without.", "r²SCAN can choose the wrong magnetic order, or give one to a crystal that really has none."], "caution": "The crystal's structure or ground state is in some doubt; see the notes after the results.", "values": {"filled_shells": {"Yb 5d": {"electrons_per_atom": 1.1, "centre_eV": -2.87, "lower_mark_eV": -5.1, "upper_mark_eV": -1.3}, "Yb 4f": {"electrons_per_atom": 13.0, "centre_eV": -1.19, "lower_mark_eV": -2.3, "upper_mark_eV": -0.2}, "Y 4d": {"electrons_per_atom": 1.1, "centre_eV": -2.85, "lower_mark_eV": -5.0, "upper_mark_eV": -1.3}, "Ge 4s": {"electrons_per_atom": 0.5, "centre_eV": -7.16, "lower_mark_eV": -8.1, "upper_mark_eV": -5.3}, "Ge 4p": {"electrons_per_atom": 1.0, "centre_eV": -4.13, "lower_mark_eV": -5.4, "upper_mark_eV": -2.6}, "O 2p": {"electrons_per_atom": 5.0, "centre_eV": -2.36, "lower_mark_eV": -5.2, "upper_mark_eV": -0.8}}, "shares_within_0.3_eV_of_the_valence_band_top_percent": {"Yb 4f": 88, "O 2p": 11, "the rest": 1}, "shares_within_0.3_eV_of_the_conduction_band_bottom_percent": {"Yb 4f": 93, "O 2p": 6, "the rest": 1}, "shares_of_the_highest_filled_state_percent": {"Yb 4f": 78, "O 2p": 21, "the rest": 1}, "shares_of_the_lowest_empty_state_percent": {"Yb 4f": 95, "O 2p": 4, "the rest": 1}, "other_spins_edge_below_the_valence_band_top_eV": 0.48, "other_spins_edge_above_the_conduction_band_bottom_eV": 3.11, "top_and_bottom_have_opposite_spins": false}, "structure": {"cell": {"a": 6.953, "b": 9.098, "c": 4.928, "beta": 102.14}, "sites": [["Yb", "2a", 0, 0, 0], ["Y", "2a", 0, 0.613, 0], ["Ge", "4c", 0.2269, 0.3131, 0.4095], ["O", "2b", 0, 0.3474, 0.5], ["O", "4c", 0.1031, 0.8072, 0.2749], ["O", "4c", 0.2287, 0.1534, 0.2133], ["O", "4c", 0.2483, 0.4698, 0.2108]], "relaxed_in": "r²SCAN", "starting_structure": "a calculated one from the Alexandria database"}, "ground_state": {"method": "r²SCAN", "program": "our DFT code", "energy_above_hull_meV_per_atom": 36, "magnetic_order": "ferromagnetic", "kind_of_order_is_decided_in_this_method": false}, "notes_on_the_results": {"notes": ["The remaining notes are on the crystal's structure and ground state.", "The magnetic order is undecided, since the lowest states are too close to rank with confidence."]}, "run_times": {"this_property": ["Our DFT code, r²SCAN single point with density of states (11 atoms, 5×5×5 k-mesh, 1,200-point k-mesh for the density of states, spin-polarised): 1.7 min on 16 vCPUs (Intel Xeon)."]}}